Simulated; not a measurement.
{"material": "amorphous Al₆₈Hf₃₂ oxide", "nominal_atomic_percent": {"Al": 25.56, "Hf": 12.03, "O": 62.41}, "how_its_cells_were_made": "The learned potential PET-MAD-S 1.6 cooled 6 melts of about 100 atoms (starting temperature 3800 to 4400 K) at 83 to 98 K/ps, with its pressure corrected to DFT's, to 45% of their starting temperature, and then to 300 K in a few ps. VASP, in r²SCAN+rVV10 without spin, then relaxed each glass's atoms and volume at 0 K. Springs kept the hot anions from pairing. So fast a quench leaves more disorder than a real glass has, and the composition may really crystallise or unmix.", "cell": "Number 4 of 6. One cell's values scatter about the glass's.", "atoms_in_the_cell": {"Al": 24, "Hf": 12, "O": 60}, "structure": {"method": "A learned potential's quench, last relaxed in r²SCAN+rVV10 by our DFT code.", "cubic_cell_side_angstrom": 10.243, "positions_angstrom": {"Al": [[0.32, 3.31, 2.43], [7.87, 0.18, 2.87], [9.7, 3.88, 9.41], [6.7, 2.82, 2.35], [5.65, 7.1, 3.23], [9.99, 5.67, 1.49], [7.96, 5.17, 3.79], [6.6, 0.86, 9.1], [4.19, 6.77, 8.76], [7.53, 3.46, 6.53], [2.42, 9.96, 6.03], [2.03, 3.27, 9.11], [8.17, 8.29, 4.56], [0.76, 8.52, 7.72], [2.32, 4.9, 3.37], [5.06, 9.27, 6.9], [9.18, 1.44, 0.61], [4.96, 4.48, 4.45], [7.36, 0.53, 5.52], [10.16, 0.82, 4.25], [1.63, 0.34, 1.67], [1.55, 6.42, 9.22], [7.86, 8.52, 7.88], [3.16, 9.51, 9.23]], "Hf": [[9.71, 1.01, 7.65], [4.55, 2.14, 6.89], [4.42, 4.92, 0.83], [4.62, 0.05, 3.89], [6.0, 8.52, 0.73], [1.73, 3.09, 5.81], [0.86, 8.05, 3.98], [4.32, 1.66, 1.04], [9.51, 5.85, 6.57], [3.31, 6.7, 5.92], [9.8, 8.5, 1.11], [7.39, 5.82, 9.13]], "O": [[5.79, 3.53, 5.98], [7.82, 9.24, 1.49], [9.56, 7.26, 5.17], [0.42, 2.45, 8.59], [5.7, 6.51, 1.53], [8.03, 9.2, 6.13], [8.25, 4.61, 5.43], [3.35, 4.46, 5.28], [1.95, 8.3, 9.02], [3.73, 10.18, 7.65], [7.34, 6.89, 3.78], [3.22, 0.76, 2.54], [3.94, 8.98, 5.31], [9.41, 9.25, 8.32], [10.02, 2.96, 0.7], [2.88, 6.07, 7.75], [9.76, 7.08, 2.58], [4.83, 7.53, 7.19], [6.77, 9.61, 4.05], [9.14, 4.46, 2.72], [0.22, 6.84, 7.96], [1.03, 4.7, 9.27], [5.52, 2.08, 8.56], [1.26, 4.83, 1.9], [1.77, 8.09, 6.17], [4.99, 8.67, 2.61], [6.46, 9.63, 8.1], [3.22, 3.21, 0.2], [0.76, 4.65, 6.37], [0.11, 0.15, 0.55], [4.95, 6.29, 4.6], [9.31, 9.39, 3.58], [6.5, 4.19, 3.46], [5.69, 0.33, 0.34], [5.53, 1.62, 2.94], [2.18, 6.53, 4.06], [3.14, 6.13, 10.2], [0.17, 1.77, 5.79], [8.41, 4.24, 8.0], [7.77, 6.79, 7.39], [8.29, 1.31, 9.34], [5.45, 5.52, 9.23], [7.9, 1.74, 6.77], [2.77, 0.52, 0.14], [8.36, 1.3, 4.26], [7.44, 7.73, 9.7], [5.73, 3.27, 0.94], [8.74, 5.11, 0.17], [3.17, 1.36, 5.46], [4.48, 8.35, 9.68], [5.61, 0.57, 5.87], [3.96, 4.53, 2.79], [1.33, 8.88, 2.13], [1.38, 3.48, 3.89], [7.91, 1.65, 1.81], [1.18, 10.24, 7.32], [0.31, 6.92, 0.26], [1.3, 9.94, 4.59], [2.88, 2.96, 7.62], [0.48, 1.48, 2.67]]}}, "density": {"method": "The volume that VASP's r²SCAN+rVV10 gave after the learned potential's quench.", "known_error": "It was 4% from the measured density (root mean square) in 45 oxide glasses and dense films.", "g_per_cm3": 5.79}, "thermal_conductivity": {"method": "Calculated by the harmonic theory of Allen and Feldman, in r²SCAN+rVV10 without spin, by our plane-wave PAW DFT code. That relaxed the cell's atoms again at its volume, to 0.003 eV/Å, and found its force constants by perturbation theory, at 500 eV and Γ. They were interpolated to 4×4×4 wavevectors, with the long-ranged forces of the Born charges. A mode's diffusivity sums its couplings to the others by the heat flux, and we gave that sum's delta function a Gaussian's standard deviation of 1.5 meV, which is four spacings of the lower half of the modes. The modes have Bose–Einstein statistics, and the structure is frozen at every temperature. Anharmonicity, the long free paths of sound waves, any electrons' heat and a film's interfaces are left out.", "known_error": "It usually reads low, and it failed its check on films. For about 55 bulk oxide glasses at room temperature, it gave a median 0.8 of the measured value, and 0.65 to 1.1 for eight in ten. About a quarter of those were measured as diffusivities, which we multiplied by our own heat capacities. For 19 oxide and nitride films the median was 0.8 too, but that range was 0.5 to 1.6, and it predicted the changes between one laboratory's films no better than assuming none. In–Zn and In–Ga–Zn oxides read 0.45 to 0.75, and no oxide of Hf or Zr could be checked. Other temperatures are nearly unchecked, and the cold values can be much lower still, as Si₃N₄'s was at 100 K.", "at_300_k_w_per_m_k": 0.939, "along_x_y_and_z_at_300_k_w_per_m_k": [0.992, 0.918, 0.905], "by_temperature_w_per_m_k": {"100 K": 0.361, "150 K": 0.56, "200 K": 0.723, "250 K": 0.846, "300 K": 0.939, "400 K": 1.06, "500 K": 1.13, "600 K": 1.17}}, "dielectric_response": {"method": "Perturbation theory in r²SCAN+rVV10 by our DFT code, on a shifted 2×2×2 mesh, with the ions' part from the harmonic modes at Γ. One soft mode can dominate that part in a cell.", "known_error": "These weren't themselves checked against measurements. In 356 oxide cells both constants were a median 2% above those of a method in VASP, whose static constant erred by about 25% against measured oxides. That one was 1.6 to 1.8 times too high for five of nine films with much La or Zr, and only 0.4 to 0.6 of the four highest measured constants, those of Nb₂O₅, SrTa₂O₆, LaLuO₃ and a bismuth borate.", "electronic_dielectric_constant": 3.41, "static_dielectric_constant": 12.8, "mean_born_charges_e": {"Al": 2.92, "Hf": 4.63, "O": -2.09}}, "run_times": ["r²SCAN+rVV10 relaxation, perturbation theory with a field and Allen–Feldman sums in our DFT code (96 atoms): 417 s on 16 vCPUs (AMD EPYC)."]}